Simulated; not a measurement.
{"formula": "MgNiCm2O6", "space_group": "R-3", "property": "effective masses", "method": {"name": "r²SCAN+U without spin–orbit coupling or phonons, as the bare bands' conductivity masses, averaged over each edge's carriers at 300 K", "program": "The DFT code and BoltzTraP2 26.3.1"}, "notes": ["A carrier's mass is the harmonic mean over directions.", "The distance to the next band is the least at one k-point, among the states within 0.1 eV of the edge.", "The moments are held in their order, which a real crystal may have lost at 300 K. Another order, even of nearly the same energy, can halve or double a heavy mass.", "These masses can depend strongly on the U, and with the same U two codes differed by a quarter in one of our tests. Real carriers in such a crystal may hop as small polarons, which are left out.", "In reality an actinide's 5f bands are much changed by spin–orbit coupling and by correlation, which are left out, so the figures for any edge that is made of them are only a rough guide.", "Coordinates of k are in the reciprocal axes of the conventional cell.", "The remaining notes are on the crystal's structure and ground state.", "Nearly all the compounds of Cm from which the hull is built are copies of like elements' compounds, so a missing competing phase is likelier than usual.", "In our tests on oxides, the gap in r²SCAN with a U missed measured ones by 0.5 eV on average, and was about as often too wide as too narrow.", "With spin–orbit coupling a gap in r²SCAN+U is usually too narrow, so it needn't be nearer the real one than the gap without.", "r²SCAN+U can choose the wrong magnetic order, or give one to a crystal that really has none."], "caution": "Some of these results are doubtful; see the notes after them.", "values": {"electron_mass_mₑ": 2.2, "electron_masses_by_direction_mₑ": {"in the ab plane": 2.6, "along c": 1.7}, "electron_density_of_states_mass_mₑ": 4.4, "effective_density_of_conduction_states_at_300_K_per_cm3": 2.3e+20, "conduction_bottom_at": "zone-boundary point k = (0, 0.5, 1)", "distance_to_the_next_conduction_band_of_its_spin_eV": 0.45, "hole_mass_mₑ": 3.3, "hole_masses_by_direction_mₑ": {"in the ab plane": 2.9, "along c": 4.5}, "hole_density_of_states_mass_mₑ": 9.3, "effective_density_of_valence_states_at_300_K_per_cm3": 7.1e+20, "valence_top_at": "zone-boundary point k = (0, 0, 1.5)", "distance_to_the_next_valence_band_of_its_spin_eV": 0.02}, "structure": {"cell": {"a": 5.458, "c": 12.856}, "sites": [["Mg", "3a", 0, 0, 0], ["Ni", "3b", 0, 0, 0.5], ["Cm", "6c", 0, 0, 0.2533], ["O", "18f", 0.0183, 0.437, 0.2488]], "relaxed_in": "r²SCAN+U (U = 2.4 eV on Ni)", "starting_structure": "a guess, made by putting other elements into another crystal's structure, with its cell estimated from like compounds, by learned potentials and a fit to DFT's volumes"}, "ground_state": {"method": "r²SCAN+U", "program": "dft", "energy_above_hull_meV_per_atom": 51, "magnetic_order": "antiferromagnetic"}, "notes_on_the_results": {"notes": ["HSE06 puts the valence top at zone-boundary point k = (0.5, 0, 0.5), so the holes' masses may differ from these.", "The gap of these bands, 1.31 eV, is well under HSE06's, 2.75, so their edges may be other states than the real ones, or have other shapes."], "on_the_method": {"known_error": "We have no test on magnets or on bands as narrow as its holes', whose masses depend strongly on the functional and the U, and whose real carriers often hop as small polarons."}}, "run_times": {"this_property": ["r²SCAN+U single point with band energies, 5 runs (10 atoms, 7×7×7 k-mesh, spin-polarised): from 29 s (bands at 176 k-points) to 79 s (bands at 320 k-points) on 16 vCPUs (Intel Xeon), summing to 4.3 min.", "BoltzTraP2, band interpolation and Boltzmann transport (10 atoms, 12 bands, 525 irreducible k-points): 19 s on 4 vCPUs (Intel Xeon).", "Together these used 71 vCPU-minutes."]}}